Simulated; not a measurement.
{"formula": "C10H18CuN4O14P4", "space_group": "P-1", "property": "magnetic ground state among collinear orders", "method": {"name": "r²SCAN+rVV10", "program": "dft", "known_error": "On insulators without a U in our tests, it told rightly whether a magnet has a net moment or is an antiferromagnet in 124 of 135, missed measured ordered moments by 0.4 μB on average, and gave an order to 9 of 22 that really have none. Its competing phases and elements may have used any of our builds. Put on one zero, their energies agreed within 0.13 meV per atom in nine of ten, but about one magnetic run in fifty ended in another state."}, "notes": ["The moments are spins alone, and a site's is that within a sphere whose radius is about 0.4 of its atom's shortest bond.", "A label such as O1 counts that element's sites, in the structure's order.", "r²SCAN binds monovalent Cu in oxides too weakly against divalent Cu and the metal, by about 0.1 eV for each Cu atom in our test against measurement. So it makes Cu₂O unstable against CuO and Cu, though the real one is stable.", "Without a U, the gap in r²SCAN+rVV10 of a compound with moments on an open d shell can be several times too narrow."], "caution": "Some of these results are doubtful; see the notes after them.", "values": {"magnetic_order": "ferromagnetic", "kind_of_order_is_decided_in_this_method": false, "net_moment_μB_per_formula_unit": 1.0, "magnetisation_T": 0.024, "site_moments_μB": {"Cu": 0.71, "O1": 0.05, "O2": 0.05}}, "structure": {"cell": {"a": 5.929, "b": 8.4, "c": 9.969, "alpha": 81.32, "beta": 79.11, "gamma": 82.5}, "sites": [["N", "2i", 0.0936, 0.628, 0.275], ["N", "2i", 0.227, 0.3791, 0.3236], ["H", "2i", 0.0059, 0.7308, 0.2295], ["H", "2i", 0.0499, 0.4489, 0.1517], ["H", "2i", 0.1923, 0.1751, 0.2398], ["H", "2i", 0.1981, 0.7252, 0.4376], ["H", "2i", 0.2406, 0.1398, 0.4132], ["H", "2i", 0.3644, 0.4018, 0.5029], ["H", "2i", 0.3957, 0.4438, 0.9213], ["H", "2i", 0.3931, 0.8441, 0.5473], ["H", "2i", 0.4662, 0.8398, 0.0952], ["Cu", "1a", 0, 0, 0], ["C", "2i", 0.1147, 0.4815, 0.2365], ["C", "2i", 0.1949, 0.6201, 0.3889], ["C", "2i", 0.2798, 0.4632, 0.4201], ["C", "2i", 0.2905, 0.2077, 0.3117], ["C", "2i", 0.4483, 0.8333, 0.7361], ["P", "2i", 0.3395, 0.7133, 0.9], ["P", "2i", 0.3998, 0.0526, 0.7498], ["O", "2i", 0.0954, 0.7838, 0.9524], ["O", "2i", 0.1542, 0.0954, 0.8254], ["O", "2i", 0.3143, 0.8034, 0.6405], ["O", "2i", 0.3274, 0.5411, 0.862], ["O", "2i", 0.4194, 0.9262, 0.1586], ["O", "2i", 0.4436, 0.1413, 0.6076], ["O", "2i", 0.4888, 0.2924, 0.0036]], "relaxed_in": "r²SCAN+rVV10", "starting_structure": "a measured one from the Crystallography Open Database"}, "ground_state": {"method": "r²SCAN+rVV10", "program": "dft", "energy_above_hull_meV_per_atom": 211}, "notes_on_the_results": {"notes": ["The lowest orders that were compared lie within 1 meV per magnetic atom of each other, so in this method the crystal would order only below about 10 K, if at all, unless other pairs of spins couple more strongly.", "The magnetic order is undecided, since the lowest states are too close to rank with confidence. One of them has opposed spins and no net moment, and the values are for another.", "This is the lowest state found from nine collinear starts. With the full k-points, and relaxed only where that promised a gain, the best other state, in which the share of Cu–Cu pairs that are opposed is all at 5.93 Å, none at 8.40 Å and all at 9.97 Å, lies within 0.1 meV per Cu of it."]}}